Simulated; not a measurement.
{"formula": "ZnSb", "space_group": "Pbca", "property": "refractive index and optical absorption", "method": {"name": "r²SCAN+rVV10 by independent particles, moved to HSE06's gap, without excitons, local fields, phonons or spin–orbit coupling", "program": "dft", "known_error": "In our tests on 54 crystals with direct gaps over 1.2 eV, it missed the refractive index measured below the gap by 3% on average, while Abbe numbers were about a quarter too high, and absorption near the edge was often only half the measured."}, "notes": ["Local fields, which are strong in a molecule or a molecular ion, would lower the index most along its bonds, and can halve the birefringence. If p, d or f levels of Sb form a band edge, spin–orbit coupling mixes them, which can brighten a weak or forbidden transition, though not one that parity forbids, and can shrink the spread between polarisations.", "Coordinates of k are in the reciprocal axes of the conventional cell.", "The remaining notes are on the crystal's structure and ground state.", "A crystal with this formula and space group has been made, but this one began from another, predicted structure, and needn't have the same arrangement of atoms.", "The ground state's two gaps alone don't show whether spin–orbit coupling has inverted the bands."], "caution": "Some of these results are doubtful; see the notes after them.", "structure": {"cell": {"a": 6.41, "b": 8.239, "c": 7.627}, "sites": [["Zn", "8c", 0.0938, 0.1114, 0.0921], ["Sb", "8c", 0.1519, 0.1097, 0.432]], "relaxed_in": "r²SCAN+rVV10", "starting_structure": "a calculated one from the Open Quantum Materials Database"}, "values": {"refractive_index_at_long_wavelengths": 4.33, "electronic_permittivity": 18.8, "refractive_index_at_589_nm": 5.29, "refractive_index_at_589_nm_by_polarisation": {"along a": 6.69, "along b": 4.55, "along c": 4.46}, "birefringence_at_long_wavelengths": 0.909, "birefringence_at_589_nm": 2.237, "abbe_number": null, "onset_of_direct_absorption_at_1_per_μm_eV": 0.83, "onset_above_band_gap_eV": 0.29, "onset_of_direct_absorption_at_10_per_μm_eV": 1.56, "direct_absorption_at_589_nm_per_μm": 57, "efficiency_of_an_ideal_solar_cell_0.5_μm_thick_by_direct_absorption_percent": 14.0}, "measured": ["Measured: refractive index 4.25 (single crystal, along b, polarised mid-infrared interference fringes).", "Measured: refractive index 4.51 (single crystal, along a, polarised mid-infrared interference fringes).", "Measured: refractive index 4.3 (single crystal, along c, polarised mid-infrared interference fringes)."], "ground_state": {"method": "r²SCAN+rVV10", "program": "dft", "energy_above_hull_meV_per_atom": 0, "magnetic_order": "none"}, "notes_on_the_results": {"notes": ["Every transition is moved up by 0.32 eV, which makes the least direct gap 0.68 eV, as in HSE06. The band gap in HSE06 is 0.55 eV, and without phonons nothing is absorbed between the two.", "The transition across r²SCAN+rVV10's least direct gap, at a point near k = (0.35, 0, 0), is forbidden or nearly so: its Kane energy 2|p|²/m is under 0.01 eV. The first transition at that point whose mean Kane energy is 1 eV or more lies 0.07 eV higher.", "Some polarisation reaches 1 per μm at 0.75 eV, and at 0.99 eV all of them do, a spread of 0.24 eV. By axis, it is first reached at 0.99 eV along a, 0.85 eV along b and 0.75 eV along c.", "Up to 8 eV, the mean ε₂, smoothed by 0.1 eV, has peaks of 27 at 2.2 eV and 21 at 3.8 eV.", "Light of 589 nm lies above the direct gap, so the index there is the real part of a complex one, which we haven't tested and which can change fast with the wavelength. The mean index doesn't rise from 656 nm to 486, where it is 5.85 and 4.29, so it has no Abbe number.", "Sunlight (AM1.5G) offers 65.0 mA/cm² above the band gap of 0.55 eV, of which a film 500 nm thick on a mirror, with no reflection at its front, absorbs 54.5 by direct transitions. With only the radiative loss of a perfect absorber with that gap, a film's efficiency would be 14.0%.", "Spin–orbit coupling, which is left out, narrows the least direct gap by 0.11 eV, and may move the onsets by as much.", "The onsets share the error of HSE06's gap. In our tests on 27 semiconductors to which it gave under 1 eV, HSE06 missed the measured gap by 0.2 eV on average.", "The remaining notes are on the crystal's structure and ground state.", "In r²SCAN+rVV10, a gap as narrow as this crystal's is often half the real one, or less."]}, "run_times": {"this_property": ["HSE06 single point with band energies, 4 runs (16 atoms, 54 k-points): from 25 s (bands at 5 k-points) to 34 s (bands at 7 k-points) on 32 vCPUs (AMD EPYC), summing to 2.0 min.", "r²SCAN+rVV10 single point with independent-particle optics (16 atoms, 96 k-points, 48-point k-mesh for the optics, 182 bands, k·p interpolation between the k-points): 32 s on 16 vCPUs (AMD EPYC).", "r²SCAN+rVV10 single point with independent-particle optics (16 atoms, 96 k-points, 1 k-point for the optics, 21 empty bands): 20 s on 16 vCPUs (AMD EPYC).", "Together these used 79 vCPU-minutes."]}}